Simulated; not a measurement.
{"film": "amorphous Ga–Zn oxide (Ga:Zn = 1:5)", "defect": "one added H", "method": "Plane-wave PAW DFT in VASP 6.6.1, with the potentials In_d, Ga_d_GW, Zn, O and H, at 450 eV, in a periodic amorphous cell of about 72 metal atoms, made self-consistent at the one k-point (¼, ¼, ¼). Each run begins with a rough one in PBEsol, which in a charged cell gives a BRMIX warning, as it starts from neutral atoms. Every run is a single point at a structure that r²SCAN relaxed in our DFT code, in a cell that a learned potential had quenched. A defect's structure is a minimum from a search about one site. It needn't be the lowest there, nor its charge the stable one. The cell has one defect for about 100 O, and a uniform background cancels any charge. Its O are matched to the perfect film's by the least movement, which also names any vacant site, and a distance from the defect is from the nearest of that site and its H. r²SCAN and LAK are meta-GGAs, and HSE06 is a screened hybrid. A shift is a core electron's binding energy, as XPS sees it, less its element's mean in the perfect cell. An initial-state shift has no hole, and is that of the depth of r²SCAN's 1s level, for the metals too. A shift with the hole comes from the cost in total energy of taking an electron from one atom's O 1s, In 3d, Ga 2p or Zn 2p shell and out of the cell, while the valence electrons relax, without spin, and the atoms and the other core electrons are held. That cost less the 1s level's depth is set against its mean over eight O, or two atoms of that metal, drawn at random from the perfect cell, and the difference is added to the initial-state shift. A defect's cell is aligned with the perfect one on the levels of the half of the atoms that lie furthest from the defect. The atoms described are any hydroxyl's O, the nearest metal to any H on metal and, where electrons are trapped, the nearby metal or pair of metals whose spheres gain most s electrons in r²SCAN. Beside an H, those must also match the metals that hold the electrons in our DFT code. If that leaves no O or no metal, the most changed one is added, which is that within 4 Å whose 1s level the defect moves most, up or down. In, Ga and Zn count as bonded to O within 2.65, 2.35 and 2.5 Å, and to H within 2.45, 2.2 and 2.25, and H to O within 1.3.", "film's_making": "The film is modelled by 7 cubic, periodic and stoichiometric cells of 150 atoms, with no surface and no hydrogen of their own. A learned potential cooled each from a melt, at 30 K/ps from 1,900 to 700 K, at no pressure. Most compositions were cooled more slowly, but those like this one then tend to crystallise. 1 more of this film's cells was dropped for beginning to crystallise. r²SCAN relaxed the cells to zero pressure, though a cube keeps a shear stress of about 1 GPa, and aged them: it put a vacancy (neutral, and +2) or a proton at each O, or a hydride beside each metal atom, relaxed, undid that and relaxed again, and kept any form that was over 0.04 eV lower with no O–O or metal–metal bond. A wider search can still find lower ones. A sputtered or ALD film isn't made so, and its structure may differ.", "known_errors": "An initial-state shift can have the wrong sign beside a defect: in our first 450 or so defects, r²SCAN's hole added 0.4 to 1.0 eV at a hydroxyl, and took 0.3 to 1.0 eV from a metal with trapped electrons, 0.2 ± 0.1 from a hydride's metal and 0.1 ± 0.2 from an O beside a vacancy. Beside a charged defect that was alone, with no free carriers, the shifts would be roughly 0.2 eV higher for each positive charge and lower for each negative one, which can be 100% of them, and that isn't added. The few drawn atoms leave the zero of the shifts with a hole unsure by about 0.04 eV, or 8% of a shift of 0.5 eV. In five defects' cells, a cutoff of 600 eV or four k-points moved r²SCAN's shifts by at most 0.01 eV, or 2% of their mean size. Between gases, such shifts were within about 5% of those of PySCF with all electrons, though each metal had only two or three gases. No larger cell was tried, and no second code has repeated a film.", "lab_check": "Against hydroxyls' measured O 1s shifts in eight crystalline hydroxides and oxyhydroxides, r²SCAN's were 14% (0.16 eV) off on average, mostly too small, which passes our bar of 25%. LAK's and HSE06's were 12% off. In amorphous InGaZnO₄, ZnGa₂O₄ and ZnAl₂O₄, seven separations of O 1s from a metal's line, less the same in that metal's own oxide, were 92% (0.23 eV) off in r²SCAN, which misses that bar, though the sources themselves scatter by 0.1 to 0.3 eV. The shifts of metal–metal bonds in GaSe and InSe had the right sign and were 33% too small, but are too few for a test. No shift at a vacancy or a hydride was checked.", "series": "XPS shifts: added H atoms in amorphous Ga–Zn oxide (Ga:Zn = 1:5)", "cell": {"name": "cell 3, site 84", "atoms_with_no_defect": "Ga12 Zn60 O78", "side_Å": 12.41, "film's_density_g/cm³": 5.27}, "charge": "−1", "hydrogen_is": "a hydroxyl", "atoms_within_4_Å_of_the_defect_or_described_below,_by_their_numbers_in_this_cell,_xyz_in_Å": "H 150: 0.00 0.00 0.00; O 92: 0.19 -0.70 0.65; O 141: -1.49 1.17 -1.40; Ga 9: 0.60 -2.35 -0.22; Zn 39: -1.55 -0.69 1.97; O 124: -1.35 1.32 1.91; Zn 24: 0.21 1.64 -2.18; Zn 20: 1.22 -0.52 2.44; Zn 23: -1.80 2.18 0.18; O 115: -0.76 -2.73 -1.32; O 72: 1.03 2.85 0.89; O 84: 2.23 -2.00 -1.06; Zn 34: 0.21 2.35 2.53; O 125: -2.05 -2.48 1.35; O 107: 2.90 -1.11 1.63; O 129: -0.27 -1.36 3.43; Zn 31: 3.63 -0.81 -0.28; Zn 54: 2.56 1.04 -2.54; Zn 37: 2.88 2.47 0.55; O 95: 1.24 -3.49 1.08; O 87: 3.66 1.04 -0.83; O 100: 1.20 1.02 3.63", "about_this_form": ["Its H is bonded as at charge +1, and metals nearby trap the two further electrons. Except in Ga-rich films with no In, such forms nearly always lie over their site's form at +1 in HSE06, even with the Fermi level at the conduction edge.", "The film doesn't go back once this defect is undone, so its changes include a lasting rearrangement."], "atoms": [{"line": "O 1s of atom 92", "is": "a hydroxyl's O", "neighbours_(and_how_many_O_each_metal_has)": "Ga at 1.91 Å (4 O), Zn at 2.08 Å (4 O), Zn at 2.18 Å (5 O); H at 0.971 Å", "from_the_defect_Å": 0.97, "in_the_perfect_film": "Ga at 1.84 Å (4 O), Zn at 1.94 Å (4 O), Zn at 2.08 Å (5 O), Zn at 2.32 Å (5 O)", "moved_from_there_Å": 0.13, "initial-state_shift_in_r²SCAN_eV": 1.06, "of_which_the_change_from_the_perfect_film_eV": 1.51, "shift_with_the_hole_eV": {"r²SCAN": 1.83, "LAK": 1.95, "HSE06": 1.86}}, {"line": "Zn 2p of atom 24", "is": "a metal with a share of the trapped electrons", "neighbours": "O at 1.92 and 2.15 Å; nearest metal Zn at 2.45 Å", "from_the_defect_Å": 2.73, "in_the_perfect_film": "O at 1.85, 1.95, 2.20, 2.25 and 2.32 Å; nearest metal Zn at 2.69 Å", "moved_from_there_Å": 3.74, "s_electrons_gained_in_r²SCAN": 0.15, "initial-state_shift_in_r²SCAN_eV": 0.82, "of_which_the_change_from_the_perfect_film_eV": 0.54, "shift_with_the_hole_eV": {"r²SCAN": 0.1, "LAK": 0.12, "HSE06": 0.05}}, {"line": "Zn 2p of atom 54", "is": "a metal with a share of the trapped electrons", "neighbours": "O at 2.02, 2.03 and 2.24 Å; nearest metal Zn at 2.45 Å", "from_the_defect_Å": 3.75, "in_the_perfect_film": "O at 1.96, 1.97, 2.02 and 2.06 Å; nearest metal Zn at 2.90 Å", "moved_from_there_Å": 0.44, "s_electrons_gained_in_r²SCAN": 0.09, "initial-state_shift_in_r²SCAN_eV": 0.52, "of_which_the_change_from_the_perfect_film_eV": 0.39, "shift_with_the_hole_eV": {"r²SCAN": -0.09, "LAK": -0.07, "HSE06": -0.14}}], "other_atoms_within_4_Å": {"columns": "the atom (and its neighbours), its distance from the defect in Å, its initial-state shift in r²SCAN, and the change in that from the perfect film, in eV", "rows": ["O 141 (Zn3) 2.36 -0.38 0.13", "Ga 9 (4 O) 2.43 0.09 0.07", "Zn 39 (5 O) 2.60 0.02 -0.15", "O 124 (GaZn3) 2.68 0.20 0.14", "Zn 20 (4 O) 2.78 0.40 0.17", "Zn 23 (4 O) 2.83 0.09 0.11", "O 115 (Ga2, was Ga2Zn) 3.12 -0.54 -0.85", "O 72 (Zn3) 3.16 -0.26 0.28", "O 84 (Ga2Zn) 3.18 0.16 0.03", "Zn 34 (4 O) 3.46 -0.15 0.09", "O 125 (GaZn2, was GaZn3) 3.49 -0.27 -0.49", "O 107 (GaZn3) 3.51 0.42 -0.01", "O 129 (Zn5) 3.70 -0.46 -0.18", "Zn 31 (4 O) 3.73 0.21 0.02", "Zn 37 (4 O) 3.83 -0.15 0.15", "O 95 (Ga3) 3.85 0.37 0.04", "O 87 (Zn4) 3.89 0.15 -0.14", "O 100 (Zn4) 3.96 0.21 0.02"]}, "initial-state_shifts_in_r²SCAN_of_the_cell's_77_O_other_than_a_hydroxyl's": {"mean_change_from_the_perfect_film_of_the_11_within_4_Å_eV": -0.09, "greatest_eV": {"here": 0.65, "at_the_same_sites_in_the_perfect_film": 0.77}, "number_over_+0.8_eV": {"here": 0, "at_the_same_sites_in_the_perfect_film": 0}}, "rough_addition_to_the_shifts_beside_the_defect_if_it_were_alone,_with_no_background_or_free_carriers,_as_a_point_charge_in_the_film's_calculated_static_permittivity_eV": -0.25, "mean_seconds_for_one_hole_on_16_vCPUs,_with_the_last_two_starting_from_r²SCAN's_orbitals": {"the start in PBEsol": 239, "r²SCAN": 276, "LAK": 315, "HSE06": 2608}, "run_times": ["r²SCAN ground state, with core levels and field gradients, in VASP, 2 runs (150 to 151 atoms): 329 to 535 s each on 16 vCPUs (AMD EPYC).", "single points with a core hole in r²SCAN, then LAK, then HSE06, in VASP, 3 runs (151 atoms): 2,931 to 4,132 s each on 16 vCPUs (AMD EPYC, Intel Xeon).", "LAK ground state, with core levels and field gradients, in VASP (151 atoms): 471 s on 16 vCPUs (Intel Xeon).", "HSE06 ground state, with core levels and field gradients, in VASP (151 atoms): 2,283 s on 16 vCPUs (Intel Xeon)."]}